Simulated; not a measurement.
{"formula": "CsFeF4", "space_group": "P4/nmm", "property": "altermagnetism and spin splitting", "method": {"name": "r²SCAN+U (U = 2.5 eV on Fe)", "program": "dft", "known_error": "Its classing of a given order agreed with a second analysis for all 137 antiferromagnets in our tests, so it is as sure as the calculated order and structure."}, "notes": ["In the calculated order, spins are opposed in all of the Fe–Fe pairs at 3.91 Å and in none at 5.53 Å. The real crystal's pattern can be another.", "The remaining notes are on the crystal's structure and ground state.", "In our tests on five chlorides and bromides, the gap in r²SCAN with a U was up to 1.5 eV too narrow. We have tested no fluoride, whose gap may be several eV too narrow.", "r²SCAN+U can choose the wrong magnetic order, or give one to a crystal that really has none."], "caution": "Some of these results are doubtful; see the notes after them.", "values": {"is_altermagnet": false, "largest_spin_moment_within_a_sphere_μB": 4.02, "best_other_order_less_best_altermagnet_meV_per_magnetic_atom": -0.4}, "structure": {"origin_choice": 2, "cell": {"a": 7.827, "c": 6.523}, "sites": [["Cs", "2a", 0.75, 0.25, 0], ["Cs", "2c", 0.25, 0.25, 0.0533], ["Fe", "4e", 0, 0, 0.5], ["F", "8i", 0.25, 0.5024, 0.4567], ["F", "8j", 0.0274, 0.0274, 0.7842]], "relaxed_in": "r²SCAN+U (U = 2.5 eV on Fe)", "starting_structure": "a calculated one from the Materials Project"}, "ground_state": {"method": "r²SCAN+U", "program": "dft", "energy_above_hull_meV_per_atom": 0, "magnetic_order": "antiferromagnetic"}, "notes_on_the_results": {"notes": ["It isn't an altermagnet, since a translation takes one spin's atoms to the other's, which makes the two spins' bands the same at every k-point. Of the orders that were searched, the best altermagnet lies within 0.5 meV per Fe of it, which is too close to rank. That compares the best order of each sort on the structure and k-points of the search's rougher runs, and so leaves out what each gains by relaxing."]}}